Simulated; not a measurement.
{"series": "Loss of O from MO2Cl2 as an atom, in the gas", "what_changes": "the central atom, M", "about": "These values are gathered from the members' own records, and the series may have further members that aren't given here. A pair of members is compared in the methods that have both. The methods disagree on it if two put it in opposite orders, each by more than any stated margin, and it's otherwise too close to tell if one is within that margin. Signs are counted likewise. A percentage is null where the mean size is within the margin. Agreement between methods doesn't show that they're right.", "quantities": [{"quantity": "the reaction's enthalpy at 298 K, in kJ/mol", "methods_and_checks": [{"for": ["CrO2Cl2", "MoO2Cl2", "WO2Cl2"], "about": "Single points, in Gaussian bases, on PBE0-D3(BJ) structures, with shared vibrational and spin–orbit terms. CCSD(T) is in a triple-zeta basis, with MP2's correction to quadruple zeta. A member may never have been made. The check that follows covers only the members that are marked as within it. On 30 measured transition metals' bond enthalpies (nearly all to F, Cl or methyl, and none of them to Zr or Hf), ωB97M-V is off by a mean of 18 kJ/mol (4.8%), and passes the marks that were set beforehand."}, {"for": ["SO2Cl2"], "about": "Single points, in Gaussian bases, on PBE0-D3(BJ) structures, with shared vibrational and spin–orbit terms. CCSD(T) is in a triple-zeta basis, with MP2's correction to quadruple zeta. A member may never have been made. The check that follows covers only the members that are marked as within it. On 36 measured main-group bond enthalpies (nearly all to H, halogens or alkyls, and none of them to Ga or In), ωB97M-V is off by a mean of 10 kJ/mol (3.1%), and passes the marks that were set beforehand."}], "members": [{"member": "CrO2Cl2", "note": "ωB97M-V's reaction energy is 67 kJ/mol below CCSD(T)'s 402 (both electronic), so the main value is unsure. The DFT code warned of CrO2Cl2 in CCSD(T) (failed full ci check), so that method's value is less sure. CCSD(T) is unsure for CrOCl2, whose T1 diagnostic is 0.042. Its own record has more doubts.", "ωB97M-V": 326.9, "PBE0-D3(BJ)": 344.1, "r²SCAN-D4": 455.2, "ωB97M(2)": 504.9, "CCSD(T)": 393.9}, {"member": "MoO2Cl2", "note": "ωB97M-V's reaction energy is 28 kJ/mol below CCSD(T)'s 597 (both electronic), so the main value is unsure.", "ωB97M-V": 561.7, "PBE0-D3(BJ)": 571.6, "r²SCAN-D4": 624.8, "ωB97M(2)": 609.4, "CCSD(T)": 589.6}, {"member": "WO2Cl2", "note": "ωB97M-V's reaction energy is 27 kJ/mol below CCSD(T)'s 694 (both electronic), so the main value is unsure. In ωB97M-V the broken-symmetry singlet (a mixture of spins, with ⟨S²⟩ = 0.55 in ωB97M-V) of WOCl2 is only 4 kJ/mol higher, which is too little to be sure of its spin.", "ωB97M-V": 654.8, "PBE0-D3(BJ)": 659.9, "r²SCAN-D4": 701.5, "ωB97M(2)": 692.3, "CCSD(T)": 681.8}, {"member": "SO2Cl2", "ωB97M-V": 389.7, "PBE0-D3(BJ)": 390.9, "r²SCAN-D4": 400.8, "ωB97M(2)": 392.1, "CCSD(T)": 386.0}], "agreement": {"margin": 4.0, "all methods": {"on_each_member's_sign": {"agree": 4, "disagree": 0}, "on_each_pair's_order": {"agree": 5, "disagree": 1}}, "PBE0-D3(BJ) against ωB97M-V": {"on_each_member's_sign": {"agree": 4, "disagree": 0}, "on_each_pair's_order": {"agree": 6, "disagree": 0}, "mean_difference": 8.35, "mean_absolute_difference_as_percent_of_the_mean_size": 1.7, "mean_absolute_difference_in_changes_between_members_as_percent_of_their_mean_size": 4.6}, "r²SCAN-D4 against ωB97M-V": {"on_each_member's_sign": {"agree": 4, "disagree": 0}, "on_each_pair's_order": {"agree": 5, "disagree": 1}, "mean_difference": 62.3, "mean_absolute_difference_as_percent_of_the_mean_size": 12.9, "mean_absolute_difference_in_changes_between_members_as_percent_of_their_mean_size": 31.8}, "ωB97M(2) against ωB97M-V": {"on_each_member's_sign": {"agree": 4, "disagree": 0}, "on_each_pair's_order": {"agree": 5, "disagree": 1}, "mean_difference": 66.4, "mean_absolute_difference_as_percent_of_the_mean_size": 13.7, "mean_absolute_difference_in_changes_between_members_as_percent_of_their_mean_size": 46.5}, "CCSD(T) against ωB97M-V": {"on_each_member's_sign": {"agree": 4, "disagree": 0}, "on_each_pair's_order": {"agree": 5, "disagree": 1}, "mean_difference": 29.5, "mean_absolute_difference_as_percent_of_the_mean_size": 6.5, "mean_absolute_difference_in_changes_between_members_as_percent_of_their_mean_size": 18.4}}}, {"quantity": "the length of the bond that breaks, in Å", "methods_and_checks": ["Relaxed in PBE0-D3(BJ), in the DFT code. On 33 measured gas-phase bond lengths, PBE0-D3(BJ) is off by a mean of 0.009 Å (0.5%), and passes the marks that were set beforehand."], "members": [{"member": "CrO2Cl2", "PBE0-D3(BJ)": 1.536}, {"member": "MoO2Cl2", "PBE0-D3(BJ)": 1.66}, {"member": "WO2Cl2", "PBE0-D3(BJ)": 1.687}, {"member": "SO2Cl2", "PBE0-D3(BJ)": 1.416}]}]}